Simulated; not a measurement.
{"step": "TaI* + H* → Ta* + HI*", "face": "Al₃Ta(110)", "about": "Part of a network of reactions for the thermal atomic layer deposition of Al3Ta on itself. The slab was cut from the crystal at rev-vdW-DF2's lattice (a = 3.846, c = 8.550 Å), and is 8.1 Å thick, with its lowest 57% of atoms held and Al outermost. In rev-vdW-DF2 it had the lowest surface energy of 23 endings of 9 low-index faces that aren't polar, each in its smallest cell, at chemical potentials midway between those of the film's equilibria with its two neighbouring solids. In rev-vdW-DF2's tests of this slab with Cl, CO and an adatom, a finer k-mesh than the energies' moved an energy of adsorption by up to 0.01 eV (0.7%), a wider cell (where the site was the same) by 0.01 eV (0.6%), and more held layers by 0.04 eV (2.3%), where the percentages are of those energies' mean size.", "method": "Plane-wave PAW DFT in our DFT code. rev-vdW-DF2 made the structures and vibrations, from starts that learned potentials proposed, and r²SCAN+rVV10, optB88-vdW and RPBE are single points on those structures. optB88-vdW is close kin to rev-vdW-DF2, so their agreement shows little, and RPBE has no dispersion, so it binds large fragments too weakly. A star marks what is adsorbed. Each fragment is alone in its cell on a clean face, where a film that grows is crowded and rough. Energies are electronic, with no zero-point energy unless they say so. The slab is Al66Ta18, with its lowest 48 atoms held, in a cell of 1.40 nm² by 25 Å, with a dipole correction. Its k-mesh is 2×2 shifted for structures and 3×3 for energies, which are extrapolated from a Gaussian smearing of 0.2 eV. Each energy had a search for lower electronic states. rev-vdW-DF2's also tested for a magnet, and the other methods have spin only where it found one. Wavenumbers are with the slab held still, so by the reduced mass the stretch of a bond to one of its atoms is too low, by up to about half where that atom is much the lighter. Reactants and products are each at their lowest found, and apart, from runs that aren't among those timed here. Atoms count as bonded within 1.22 times the sum of their covalent radii plus 0.1 Å, and hollows of different stacking aren't told apart.", "search": "The learned potential PET-MAD began 18 scans and 40 guesses with the bonds half made, and refined the lowest, which it also tried at 24 other places. Another learned potential climbed from 32 copies of the lowest tops. DFT tried 1 of the lowest paths, and a lower one may exist. Moves between sites and conformers are taken to be faster than the step. One calculator jumped between all these structures, which is the likely cause of any warning on its trajectory's energy.", "known_errors": ["Against 15 barriers of small molecules on Ru, Rh, Ir and NiAl, derived from measurements (three are those of functionals that match molecular beams, one of them RPBE), the mean absolute error was 0.41 eV (46% of the mean size) in rev-vdW-DF2, 0.50 (55%) in r²SCAN+rVV10, 0.35 (39%) in optB88-vdW and 0.16 (18%) in RPBE. On average rev-vdW-DF2 put the 7 from the gas 0.56 eV (77%) too low, the 5 splittings on the surface 0.29 eV (31%) too low and the 3 recombinations 0.28 eV (22%) too high. In rev-vdW-DF2, 29 differences between them of over 0.2 eV (0.87 on average) were 58% off, and 86% had the right sign. So rev-vdW-DF2 missed our pass mark (0.2 eV and 25%, with differences under 50% off and 85% right in sign). RPBE met it. Trends between faces are barely tested. No measured case had a halogen, a precursor or a large ligand, or was on Mo or a silicide.", "In all 26 whole reactions that were checked against tabulated enthalpies (of metal halides, carbonyls and RuO₄), all four methods put the way from the gaseous precursor to the film too far uphill, by a mean 1.6 to 1.9 eV a molecule (47% to 57% of the mean size). Their spread doesn't show this error, and how it's shared among the steps is unknown.", "A random 162 steps were searched again on PET-MAD alone, about three times as hard and from another seed. In rev-vdW-DF2 its top was over 0.1 eV lower (about 14% of a typical barrier) in 24, and that much higher in 11. Only 10 of the lower ones were converged saddles that lead to the products, and those were at most 0.5 eV lower.", "As a test of the program alone, VASP made r²SCAN+rVV10 single points on the same structures for 1099 steps of smaller fragments without spin. Its barriers differed from our DFT code's by a mean 0.004 eV (0.6% of their mean size), and by at most 0.03."], "outcome": "The top is a saddle that was converged on DFT's forces, with a negative curvature along its mode. DFT relaxations from its two sides gave the structures before and after it. Those could stop at 0.05 eV/Å, so either may be a shelf and no true minimum.", "top_above_the_reactants_eV": {"rev-vdW-DF2": 2.08, "r²SCAN+rVV10": 2.29, "optB88-vdW": 2.11, "RPBE": 1.96, "range": "0.33 eV, 16% of their mean size (0.21 eV without RPBE)"}, "reaction_energy_eV": {"rev-vdW-DF2": 2.05, "r²SCAN+rVV10": 2.25, "optB88-vdW": 2.08, "RPBE": 1.96, "range": "0.29 eV, 14% of their mean size (0.20 eV without RPBE)", "signs": "agree"}, "rates": {"about": "By transition-state theory, at kT/h over the highest in free energy of the top and the two sides, with no tunnelling, diffusion or count of equivalent paths. Where two fragments meet, a constant is per site, and is to be multiplied by both coverages. The adsorbate's atoms vibrate harmonically on a rigid slab, with imaginary modes and those under 50 cm⁻¹ raised to that, which understates the entropy of what is loosely bound.", "°C": [200, 300, 400], "forward": {"rev-vdW-DF2_zero_point_change_to_the_top_eV": -0.04, "rev-vdW-DF2_prefactor_over_the_top_at_300_°C_per_s": "3.3e+13", "log10_rate_constant_per_s": {"rev-vdW-DF2": [-8.4, -4.5, -1.7], "r²SCAN+rVV10": [-10.5, -6.2, -3.2], "optB88-vdW": [-8.6, -4.7, -1.9], "RPBE": [-7.1, -3.4, -0.8], "range": [3.4, 2.8, 2.4], "range_without_RPBE": [2.1, 1.7, 1.5]}}, "backward": {"rev-vdW-DF2_zero_point_change_to_the_top_eV": -0.04, "rev-vdW-DF2_prefactor_over_the_top_at_300_°C_per_s": "5.4e+12", "log10_rate_constant_per_s": {"rev-vdW-DF2": [12.7, 12.7, 12.7], "r²SCAN+rVV10": [12.8, 12.8, 12.8], "optB88-vdW": [12.7, 12.7, 12.8], "RPBE": [13.0, 13.0, 13.0], "range": [0.3, 0.3, 0.3], "range_without_RPBE": [0.1, 0.1, 0.1]}}}, "in_rev-vdW-DF2": {"apart": {"TaI*": "Ta to 5 Al and 1 Ta", "H*": "H to 2 Al", "Ta*": "Ta to 6 Al and 1 Ta", "HI*": "no bond to the slab"}, "along_the_path": {"before": {"eV_against_the_top_on_the_structures_mesh": -2.54, "parting_Ta1–I2_Å": 2.86, "forming_I2–H3_Å": 3.05, "bonded": "Ta to 5 Al and 1 Ta; I to 1 Al; H to 1 Al"}, "top": {"eV_against_the_top_on_the_structures_mesh": 0.0, "parting_Ta1–I2_Å": 5.64, "forming_I2–H3_Å": 1.68, "bonded": "Ta to 6 Al and 1 Ta"}, "after": {"eV_against_the_top_on_the_structures_mesh": -0.04, "parting_Ta1–I2_Å": 6.31, "forming_I2–H3_Å": 1.69, "bonded": "Ta to 6 Al and 1 Ta"}}, "at_the_top": {"bonds_to_the_slab_Å": {"Ta1–Ta(s)": [2.5], "Ta1–Al(s)": [2.74, 2.74, 2.74, 2.74, 3.41, 3.42]}, "own_bonds_Å": {"I2–H3": 1.68}, "bader_charge_e": -0.56, "bader_charges_e": {"Ta1": -0.41, "I2": -0.06, "H3": -0.09}, "work_function_eV": {"clean": 4.01, "with_it": 4.26}, "d_band_centre_of_the_bonded_atoms_when_clean_eV": 0.47, "largest_move_of_a_slab_atom_Å": 0.23, "wavenumbers_cm-1": "118i 10 18 33 75 110 154 237 1677", "structure_Å": "Ta1 0.00 0.00 1.08; I2 3.78 -3.40 3.51; H3 2.94 -3.05 2.10; Ta(s) 0.00 0.00 -1.42; Al(s) -2.69 0.01 -1.01; Al(s) 2.70 0.00 -1.01; Al(s) 1.36 -2.21 0.20; Al(s) -1.36 2.22 0.21; Al(s) -1.36 -2.21 0.21; Al(s) 1.36 2.21 0.20"}}, "notes_on_the_results": {"doubts": ["The minimum just before the top, with the reactants side by side, lies 0.47 eV below them apart, so the barrier from there is that much higher."]}, "run_times": ["a search for a fragment's poses with the learned potential PET-MAD (86 atoms): 118 s on 16 vCPUs (AMD EPYC).", "a search for a step's saddles with the learned potential PET-MAD (87 atoms): 1,574 s on 16 vCPUs (Intel Xeon).", "rev-vdW-DF2 search for a saddle and its ends in our DFT code, with the learned potential PET-MAD choosing the steps, 2 runs (87 atoms): 224 to 822 s each on 16 vCPUs (AMD EPYC, Intel Xeon).", "rev-vdW-DF2 relaxation of a slab in our DFT code (84 atoms): 35 s on 16 vCPUs (AMD EPYC).", "rev-vdW-DF2 single point on a slab in our DFT code, with a search for lower electronic states, 3 runs (84 to 87 atoms): 18 to 810 s each on 16 vCPUs (AMD EPYC, Intel Xeon).", "r²SCAN+rVV10 single point on a slab in our DFT code, with a search for lower electronic states, 2 runs (84 to 87 atoms): 126 to 452 s each on 16 vCPUs (AMD EPYC, Intel Xeon).", "optB88-vdW single point on a slab in our DFT code, with a search for lower electronic states, 2 runs (84 to 87 atoms): 29 to 47 s each on 16 vCPUs (AMD EPYC).", "RPBE single point on a slab in our DFT code, with a search for lower electronic states, 2 runs (84 to 87 atoms): 28 to 72 s each on 16 vCPUs (AMD EPYC, Intel Xeon).", "searches for saddles and their ends with a learned potential, and not DFT (87 atoms): 43 s on one shared H100.", "rev-vdW-DF2 force constants of an adsorbate by finite differences in our DFT code (87 atoms): 355 s on 16 vCPUs (Intel Xeon)."]}